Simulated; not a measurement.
{"formula": "CsK2MoS4", "space_group": "Fmm2", "property": "orbital make-up of the electronic states", "method": {"name": "r²SCAN+rVV10, with Löwdin's projections of the states", "program": "our DFT code", "known_error": "In our tests on 61 crystals, our DFT code and VASP agreed within 0.05 eV on a centre and 1 point on a share nine times in ten, but another choice of orbitals often changes a share by 10 to 60% of itself, and typically moves a centre by 0.1 eV, or by 0.3 for an early metal's d and 0.7 for a metal's p."}, "notes": ["Our DFT code projects the states on free atoms' orbitals, made orthogonal by Löwdin's method, and our own script averages over energy, so counts and shares are approximate.", "A shell's centre is the mean energy of the middle 80% of its filled states, over all its element's atoms, and its marks are the means around their 10% and 90% points. Its count includes its share of the bonds, so a formally empty shell has one too.", "Energies are from the valence-band top, and states are counted down to −17 eV. A shell may have gaps between its marks, so its centre is a mean and needn't be a level. Weight in a distant band can pull a mark far out, and the centre too.", "The shares of the highest filled and the lowest empty state are means over any states that are degenerate with them. Those within 0.3 eV can differ, since a flatter band nearby can outweigh that state.", "The rest of the states lies in shells that aren't named, such as most elements' outer s, or in no orbital, as between the atoms. Most metals' empty p shells aren't projected on, so their neighbours' counts and shares take in part of that weight.", "The empty d shell of Cs isn't projected on, so the other atoms' shares take in part of that weight.", "These states are calculated without spin–orbit coupling, which would split Cs 5p.", "The remaining notes are on the crystal's structure and ground state.", "r²SCAN+rVV10 can choose the wrong magnetic order, or give one to a crystal that really has none."], "caution": "The crystal's structure or ground state is in some doubt; see the notes after the results.", "values": {"filled_shells": {"Cs 5p": {"electrons_per_atom": 6.0, "centre_eV": -9.22, "lower_mark_eV": -9.3, "upper_mark_eV": -8.9}, "K 3p": {"electrons_per_atom": 6.0, "centre_eV": -14.72, "lower_mark_eV": -14.8, "upper_mark_eV": -14.5}, "Mo 4d": {"electrons_per_atom": 4.9, "centre_eV": null, "lower_mark_eV": null, "upper_mark_eV": -1.7}, "S 3p": {"electrons_per_atom": 4.8, "centre_eV": -3.27, "lower_mark_eV": -4.4, "upper_mark_eV": -2.1}}, "shares_within_0.3_eV_of_the_valence_band_top_percent": {"Mo 4d": 49, "S 3p": 41, "the rest": 10}, "shares_within_0.3_eV_of_the_conduction_band_bottom_percent": {"Mo 4d": 52, "S 3p": 39, "the rest": 9}, "shares_of_the_highest_filled_state_percent": {"Mo 4d": 48, "S 3p": 45, "the rest": 7}, "shares_of_the_lowest_empty_state_percent": {"Mo 4d": 54, "S 3p": 31, "the rest": 15}}, "structure": {"cell": {"a": 9.982, "b": 11.701, "c": 8.349}, "sites": [["Cs", "4a", 0, 0, 0], ["K", "8b", 0.25, 0.25, 0.1024], ["Mo", "4a", 0, 0, 0.4986], ["S", "8c", 0, 0.1659, 0.3586], ["S", "8d", 0.1782, 0, 0.6587]], "relaxed_in": "r²SCAN+rVV10", "starting_structure": "a calculated one from the Alexandria database"}, "ground_state": {"method": "r²SCAN+rVV10", "program": "our DFT code", "energy_above_hull_meV_per_atom": 42, "magnetic_order": "antiferromagnetic"}, "notes_on_the_results": {"notes": ["Part of Mo 4d lies far down, among the s bands, which pull its lower mark down to −8.1 eV, and can pull its centre too, which comes out at −4.18 eV, so neither is given as a value.", "The highest energy at which Cs 5p holds most of the states is −9.00 eV, and the next band begins 4.30 eV above that. The highest energy at which K 3p holds most of the states is −14.60 eV, and the next band begins 1.00 eV above that.", "The remaining notes are on the crystal's structure and ground state.", "In its magnetic order, a distortion strains the crystal by up to 0.3% and shifts atoms by up to 0.07 Å, which is averaged out in the structure that is given.", "Calculated moments can open a gap as narrow as this crystal's in one that is really a metal, as r²SCAN's do in TaSe₂, though a real gap may also be wider."]}, "run_times": {"this_property": ["Our DFT code, r²SCAN+rVV10 single point with density of states (32 atoms, 36 k-points, 240-point k-mesh for the density of states, spin-polarised): 12 min on 16 vCPUs (Intel Xeon)."]}}